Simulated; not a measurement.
{"step": "Ni(iPr-dad)2* → Ni(iPr-dad)* + iPr-dad*", "abbreviations": {"iPr-dad": "1,4-diisopropyl-1,4-diazabutadiene, C8H16N2"}, "face": "Ni(111)", "about": "Part of a network of reactions for the thermal atomic layer deposition of Ni on itself. The slab was cut from the crystal at rev-vdW-DF2's lattice (a = 3.497 Å), and is 6.1 Å thick, with its lowest 50% of atoms held. It's a magnet in rev-vdW-DF2, with up to 0.7 μB on an atom, and the learned potentials that proposed its structures take no spin. In rev-vdW-DF2's tests of this slab with Cl, CO and an adatom, a finer k-mesh than the energies' moved an energy of adsorption by up to 0.01 eV (0.8%), a wider cell (where the site was the same) by 0.007 eV (0.4%), and more held layers by 0.01 eV (0.6%), where the percentages are of those energies' mean size. r²SCAN+rVV10 makes the clean slab a stronger magnet than rev-vdW-DF2 does (0.81 μB an atom against 0.65), and can stand apart on it: counted from CH₄ and H₂, it puts a C atom 0.48 eV higher, against at most 0.13 on the pure metals without spin.", "method": "Plane-wave PAW DFT in our DFT code. rev-vdW-DF2 made the structures and vibrations, from starts that learned potentials proposed, and r²SCAN+rVV10, optB88-vdW and RPBE are single points on those structures. optB88-vdW is close kin to rev-vdW-DF2, so their agreement shows little, and RPBE has no dispersion, so it binds large fragments too weakly. A star marks what is adsorbed. Each fragment is alone in its cell on a clean face, where a film that grows is crowded and rough. Energies are electronic, with no zero-point energy unless they say so. The slab is Ni100, with its lowest 50 atoms held, in a cell of 1.32 nm² by 27.5 Å, with a dipole correction. Its k-mesh is 2×2 shifted for structures and 2×2 shifted for energies, which are extrapolated from a Gaussian smearing of 0.2 eV. Each energy had a search for lower electronic states. rev-vdW-DF2's also tested for a magnet, and the other methods have spin only where it found one. Wavenumbers are with the slab held still, so by the reduced mass the stretch of a bond to one of its atoms is too low, by up to about half where that atom is much the lighter. Reactants and products are each at their lowest found, and apart, from runs that aren't among those timed here. For a metal complex that any cycle doses, a whole silane, H2, O2, O3 and N2O, that is only among the forms in which it lands from the gas. Free molecules and solids were relaxed in rev-vdW-DF2 too, in cells and meshes of their own, and each method has one cutoff for them and the slab. Atoms count as bonded within 1.22 times the sum of their covalent radii plus 0.1 Å, and hollows of different stacking aren't told apart.", "search": "The learned potential PET-MAD began 32 scans, and refined the lowest, which it also tried at 24 other places. Another learned potential climbed from 32 copies of the lowest tops. A second search began from a low pose of Ni(iPr-dad)2* that DFT had relaxed. DFT tried 2 of the lowest paths, and a lower one may exist. Moves between sites and conformers are taken to be faster than the step. One calculator jumped between all these structures, which is the likely cause of any warning on its trajectory's energy.", "known_errors": ["Against 15 barriers of small molecules on Ru, Rh, Ir and NiAl, derived from measurements (three are those of functionals that match molecular beams, one of them RPBE), the mean absolute error was 0.41 eV (46% of the mean size) in rev-vdW-DF2, 0.50 (55%) in r²SCAN+rVV10, 0.35 (39%) in optB88-vdW and 0.16 (18%) in RPBE. On average rev-vdW-DF2 put the 7 from the gas 0.56 eV (77%) too low, the 5 splittings on the surface 0.29 eV (31%) too low and the 3 recombinations 0.28 eV (22%) too high. In rev-vdW-DF2, 29 differences between them of over 0.2 eV (0.87 on average) were 58% off, and 86% had the right sign. So rev-vdW-DF2 missed our pass mark (0.2 eV and 25%, with differences under 50% off and 85% right in sign). RPBE met it. Trends between faces are barely tested. No measured case had a halogen, a precursor or a large ligand, or was on Mo or a silicide.", "In all 26 whole reactions that were checked against tabulated enthalpies (of metal halides, carbonyls and RuO₄), all four methods put the way from the gaseous precursor to the film too far uphill, by a mean 1.6 to 1.9 eV a molecule (47% to 57% of the mean size). Their spread doesn't show this error, and how it's shared among the steps is unknown.", "A random 162 steps were searched again on PET-MAD alone, about three times as hard and from another seed. In rev-vdW-DF2 its top was over 0.1 eV lower (about 14% of a typical barrier) in 24, and that much higher in 11. Only 10 of the lower ones were converged saddles that lead to the products, and those were at most 0.5 eV lower.", "As a test of the program alone, VASP made r²SCAN+rVV10 single points on the same structures for 1099 steps of smaller fragments without spin. Its barriers differed from our DFT code's by a mean 0.004 eV (0.6% of their mean size), and by at most 0.03."], "outcome": "The top is a saddle that was converged on DFT's forces, with a negative curvature along its mode. DFT relaxations from its two sides gave the structures before and after it. Those could stop at 0.05 eV/Å, so either may be a shelf and no true minimum. It's the highest point of a path of several stages, not all of which DFT followed.", "top_above_the_reactants_eV": {"rev-vdW-DF2": 1.77, "r²SCAN+rVV10": 1.74, "optB88-vdW": 1.66, "RPBE": 1.22, "range": "0.55 eV, 34% of their mean size (0.11 eV without RPBE)"}, "top_above_the_free_molecule_eV": {"rev-vdW-DF2": -1.22, "r²SCAN+rVV10": -1.93, "optB88-vdW": -1.37, "RPBE": 2.36, "range": "4.29 eV, 249% of their mean size (0.71 eV without RPBE)", "signs": "differ, but only by RPBE's"}, "reaction_energy_eV": {"rev-vdW-DF2": -0.73, "r²SCAN+rVV10": -0.8, "optB88-vdW": -0.66, "RPBE": -1.09, "range": "0.43 eV, 52% of their mean size (0.14 eV without RPBE)", "signs": "agree"}, "rates": {"about": "By transition-state theory, at kT/h over the highest in free energy of the top and the two sides, with no tunnelling, diffusion or count of equivalent paths. Where two fragments meet, a constant is per site, and is to be multiplied by both coverages. The adsorbate's atoms vibrate harmonically on a rigid slab, with imaginary modes and those under 50 cm⁻¹ raised to that, which understates the entropy of what is loosely bound.", "°C": [200, 300, 400], "forward": {"rev-vdW-DF2_zero_point_change_to_the_top_eV": -0.09, "rev-vdW-DF2_prefactor_over_the_top_at_300_°C_per_s": "1.9e+14", "log10_rate_constant_per_s": {"rev-vdW-DF2": [-3.8, -0.5, 1.8], "r²SCAN+rVV10": [-3.4, -0.2, 2.0], "optB88-vdW": [-2.6, 0.4, 2.6], "RPBE": [2.1, 4.3, 5.9], "range": [5.9, 4.8, 4.1], "range_without_RPBE": [1.2, 0.9, 0.8]}}, "backward": {"rev-vdW-DF2_zero_point_change_to_the_top_eV": -0.02, "rev-vdW-DF2_prefactor_over_the_top_at_300_°C_per_s": "6.9e+12", "log10_rate_constant_per_s": {"rev-vdW-DF2": [-13.6, -9.0, -5.7], "r²SCAN+rVV10": [-14.0, -9.3, -6.0], "optB88-vdW": [-11.7, -7.4, -4.4], "RPBE": [-11.6, -7.3, -4.3], "range": [2.4, 2.0, 1.7], "range_without_RPBE": [2.3, 1.9, 1.6]}}, "from_the_gas": {"about": "Of an ideal gas that is trapped at every collision, and then either leaves or takes this step, on 15 sites a nm².", "collisions_per_site_and_s_at_10_Pa": [4400.0, 4000.0, 3700.0], "log10_chance_per_collision": {"rev-vdW-DF2": [0.0, 0.0, 0.0], "r²SCAN+rVV10": [0.0, 0.0, 0.0], "optB88-vdW": [0.0, 0.0, 0.0], "RPBE": [-31.9, -27.6, -24.5], "range": [31.9, 27.6, 24.5], "range_without_RPBE": [0.0, 0.0, 0.0]}}}, "in_rev-vdW-DF2": {"apart": {"Ni(iPr-dad)2*": "Ni to 1 Ni; N to 1 Ni (×2); C to 3 Ni (×2); C to 1 Ni (×2)", "Ni(iPr-dad)*": "Ni to 4 Ni; N to 1 Ni; C to 1 Ni", "iPr-dad*": "N to 2 Ni (×2); C to 1 Ni (×2)"}, "along_the_path": {"before": {"eV_against_the_top_on_the_structures_mesh": -0.59, "parting_Ni1–N12_Å": 1.91, "bonded": "Ni to 2 Ni; N to 1 Ni; C to 1 Ni (×2); N to 2 Ni"}, "top": {"eV_against_the_top_on_the_structures_mesh": 0.0, "parting_Ni1–N12_Å": 2.81, "bonded": "Ni to 3 Ni; N to 1 Ni; C to 1 Ni (×2); N to 2 Ni"}, "after": {"eV_against_the_top_on_the_structures_mesh": -2.26, "parting_Ni1–N12_Å": 5.69, "bonded": "Ni to 3 Ni; N to 2 Ni (×2); C to 1 Ni (×2)"}}, "at_the_top": {"bonds_to_the_slab_Å": {"Ni1–Ni(s)": [2.46, 2.59, 2.66], "N12–Ni(s)": [1.95], "C13–Ni(s)": [2.06], "C15–Ni(s)": [2.1], "N17–Ni(s)": [1.91, 2.02]}, "own_bonds_Å": {"C2–C6": 1.53, "C6–H7": 1.15, "C6–C8": 1.53, "C6–N12": 1.51, "N12–C13": 1.37, "C13–C15": 1.45, "C15–N17": 1.4, "N17–C18": 1.5, "C18–C20": 1.52, "C18–C24": 1.52, "C28–C32": 1.54, "C32–C34": 1.53, "Ni1–N38": 2.13, "C32–N38": 1.48, "N38–C39": 1.31, "C39–C41": 1.42, "Ni1–N43": 1.94, "C41–N43": 1.32, "N43–C44": 1.46, "C44–C46": 1.53, "C44–C50": 1.52}, "bader_charge_e": -0.41, "bader_charges_e": {"Ni1": 0.52, "C2": 0.0, "C6": 0.26, "C8": 0.01, "N12": -1.0, "C13": 0.34, "C15": 0.28, "N17": -1.0, "C18": 0.31, "C20": 0.02, "C24": 0.01, "C28": 0.02, "C32": 0.34, "C34": 0.02, "N38": -1.07, "C39": 0.56, "C41": 0.53, "N43": -1.06, "C44": 0.34, "C46": 0.02, "C50": 0.0}, "work_function_eV": {"clean": 5.34, "with_it": 3.4}, "d_band_centre_of_the_bonded_atoms_when_clean_eV": -1.46, "moment_of_the_cell_μB": {"clean": 64.57, "with_it": 63.66}, "largest_move_of_a_slab_atom_Å": 0.33, "wavenumbers_cm-1": "43i 52 53 68 69 78 83 90 101 107 111 115 119 130 136 158 165 165 172 179 184 189 199 220 231 238 243 245 249 254 277 284 288 294 304 316 322 366 380 389 393 398 411 434 448 452 481 526 542 580 592 626 705 763 785 792 811 821 850 869 878 881 886 890 893 905 915 919 923 924 928 932 960 993 1043 1068 1083 1087 1096 1100 1103 1116 1133 1142 1146 1148 1157 1168 1191 1222 1229 1237 1251 1264 1298 1309 1334 1335 1336 1341 1343 1352 1355 1359 1363 1368 1375 1379 1404 1408 1410 1417 1418 1419 1422 1428 1431 1433 1436 1438 1441 1444 1447 1456 1460 1468 1544 2274 2590 2605 2884 2914 2920 2924 2930 2932 2939 2943 2970 2971 2985 2987 2989 2992 2992 2996 2997 2998 2999 3003 3005 3008 3014 3027 3045 3060 3075 3078 3108", "structure_Å": "Ni1 0.00 0.00 2.29; C2 2.93 1.27 3.04; H3 2.50 1.10 4.04; H4 2.12 1.61 2.37; H5 3.67 2.09 3.11; C6 3.62 0.03 2.48; H7 4.20 0.44 1.58; C8 4.73 -0.50 3.39; H9 5.40 -1.19 2.86; H10 4.37 -0.98 4.31; H11 5.34 0.37 3.68; N12 2.62 -0.96 1.94; C13 2.95 -2.29 2.10; H14 3.90 -2.49 2.61; C15 2.19 -3.52 1.97; H16 2.71 -4.34 2.49; N17 0.86 -3.76 1.62; C18 -0.03 -4.59 2.50; H19 -0.69 -5.16 1.79; C20 -0.99 -3.74 3.33; H21 -0.50 -3.29 4.19; H22 -1.81 -4.39 3.69; H23 -1.43 -2.94 2.71; C24 0.69 -5.66 3.31; H25 1.31 -6.28 2.64; H26 1.33 -5.25 4.11; H27 -0.06 -6.32 3.77; C28 1.78 -0.20 6.21; H29 2.79 -0.30 6.63; H30 1.62 0.85 5.91; H31 1.06 -0.44 7.01; C32 1.61 -1.15 5.01; H33 2.45 -1.01 4.33; C34 1.66 -2.61 5.48; H35 2.59 -2.77 6.04; H36 0.82 -2.86 6.14; H37 1.66 -3.29 4.62; N38 0.41 -0.78 4.22; C39 -0.72 -0.81 4.88; H40 -0.81 -1.25 5.88; C41 -1.82 -0.11 4.33; H42 -2.77 -0.06 4.86; N43 -1.58 0.60 3.25; C44 -2.53 1.65 2.90; H45 -2.59 1.67 1.78; C46 -1.94 2.99 3.32; H47 -0.93 3.12 2.90; H48 -1.88 3.06 4.42; H49 -2.57 3.81 2.94; C50 -3.96 1.44 3.39; H51 -4.61 2.14 2.85; H52 -4.07 1.63 4.47; H53 -4.31 0.42 3.15; Ni(s) 1.58 -0.60 0.33; Ni(s) 0.31 1.50 0.12; Ni(s) -0.93 -0.63 0.10; Ni(s) 2.93 -2.84 0.12; Ni(s) 1.53 -4.88 0.07; Ni(s) 0.25 -2.76 0.12"}}, "notes": ["Ni(iPr-dad)2* is taken as it lands from the gas, with no full bond from its Ni to the slab. A form with one may be much lower, and may be the one in which it lands on another face.", "In RPBE the reactant lies above the free molecule at this structure, so that method's rates here mean little."], "run_times": ["a search for a fragment's poses with the learned potential PET-MAD (153 atoms): 2,166 s on 16 vCPUs (AMD EPYC).", "a search for a step's saddles with the learned potential PET-MAD, 2 runs (153 atoms): 3,196 to 6,917 s each on 16 vCPUs (AMD EPYC, Intel Xeon).", "rev-vdW-DF2 search for a saddle and its ends in our DFT code, with the learned potential PET-MAD choosing the steps, 2 runs (153 atoms): 7,024 to 17,250 s each on 16 vCPUs (AMD EPYC, Intel Xeon).", "rev-vdW-DF2 relaxation of a slab in our DFT code (100 atoms): 535 s on 16 vCPUs (Intel Xeon).", "rev-vdW-DF2 single point on a slab in our DFT code, with a search for lower electronic states, 3 runs (100 to 153 atoms): 415 to 764 s each on 16 vCPUs (AMD EPYC, Intel Xeon).", "r²SCAN+rVV10 single point on a slab in our DFT code, with a search for lower electronic states, 2 runs (100 to 153 atoms): 856 to 1,087 s each on 16 vCPUs (AMD EPYC, Intel Xeon).", "optB88-vdW single point on a slab in our DFT code, with a search for lower electronic states, 2 runs (100 to 153 atoms): 361 to 870 s each on 16 vCPUs (AMD EPYC, Intel Xeon).", "RPBE single point on a slab in our DFT code, with a search for lower electronic states, 2 runs (100 to 153 atoms): 304 to 360 s each on 16 vCPUs (AMD EPYC, Intel Xeon).", "searches for saddles and their ends with a learned potential, and not DFT (153 atoms): 47 s on one shared H100.", "rev-vdW-DF2 force constants of an adsorbate by finite differences in our DFT code, 9 runs (153 atoms): 1,788 to 6,756 s each on 16 vCPUs (AMD EPYC, Intel Xeon)."]}